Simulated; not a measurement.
{"fragment": "CH3NCH", "formula": "C2H4N", "face": "β-Mo₂N(001)", "about": "Part of a network of reactions for the thermal atomic layer deposition of Mo2N on itself. The slab was cut from the crystal at rev-vdW-DF2's lattice (a = 4.244, c = 7.987 Å), and is 10.3 Å thick, with its lowest 67% of atoms held and Mo and N outermost. In rev-vdW-DF2 it had the lowest surface energy of 12 endings with the film's own formula, of 8 low-index faces that aren't polar, each in its smallest cell. In rev-vdW-DF2's tests of this slab with Cl, CO and an adatom, a finer k-mesh than the energies' moved an energy of adsorption by up to 0.03 eV (1.3%), a wider cell (where the site was the same) by 0.01 eV (0.4%), and more held layers by 0.01 eV (0.6%), where the percentages are of those energies' mean size. In rev-vdW-DF2 3.5% of the bulk crystal's phonon modes are imaginary, down to 125i cm⁻¹, so it may distort, though this slab didn't. By that functional's static energies this ending would take up more N wherever the film is stable, so a lone fragment here binds to a face that would probably be partly covered. Vibrations are taken on a rigid slab, so by the reduced mass the stretch of a bond to one of its N, other than H's, can be a quarter or more too low. The film is taken to be this form of the crystal, though it may grow in another, or be amorphous.", "method": "Plane-wave PAW DFT. rev-vdW-DF2 made the structures and vibrations, from starts that learned potentials proposed, and r²SCAN+rVV10, optB88-vdW and RPBE are single points on those structures. optB88-vdW is close kin to rev-vdW-DF2, so their agreement shows little, and RPBE has no dispersion, so it binds large fragments too weakly. A star marks what is adsorbed. Each fragment is alone in its cell on a clean face, where a film that grows is crowded and rough. Energies are electronic, with no zero-point energy unless they say so. The slab is Mo72N36, with its lowest 72 atoms held, in a cell of 1.08 nm² by 27.5 Å, with a dipole correction. Its k-mesh is 2×2 shifted for structures and 3×3 shifted for energies, which are extrapolated from a Gaussian smearing of 0.2 eV. Each energy had a search for lower electronic states. rev-vdW-DF2's also tested for a magnet, and the other methods have spin only where it found one. Free molecules and solids were relaxed in rev-vdW-DF2 too, in cells and meshes of their own, and each method has one cutoff for them and the slab. Atoms count as bonded within 1.22 times the sum of their covalent radii plus 0.1 Å, and hollows of different stacking aren't told apart. Wavenumbers are with the slab held still, so by the reduced mass the stretch of a bond to one of its atoms is too low, by up to about half where that atom is much the lighter.", "search": "The learned potential PET-MAD relaxed 112 starts, which were made by docking it at random sites. It then tried 64 changes to the lowest. Another learned potential relaxed 144 more starts. DFT relaxed 4 of the proposed structures.", "known_errors": ["Against 9 binding energies of H, O and small molecules on Ru, Rh and Ir, derived from measurements, the mean absolute error was 0.33 eV (29% of the mean size) in rev-vdW-DF2, 0.49 (43%) in r²SCAN+rVV10, 0.33 (29%) in optB88-vdW and 0.29 (25%) in RPBE. In rev-vdW-DF2, all of them were too strong. RPBE's error is mostly that of NH₃ and two alkanes, which it binds too weakly or not at all. In rev-vdW-DF2, 7 differences between them of over 0.2 eV (0.61 on average) were 25% off, and 100% had the right sign. So rev-vdW-DF2 missed our pass mark (0.2 eV and 25%, with differences under 50% off and 85% right in sign). Trends between faces are barely tested. No measured case had a halogen, a precursor or a large ligand, or was on Mo or a compound.", "A random 75 early fragments were searched again, about three times as hard and from another seed. In rev-vdW-DF2 that found a state over 0.1 eV lower (3% of a mean formation energy) in 6 of them, by at most 0.8 eV. The larger ones among them had had about 50 to 65 starts on PET-MAD, where later ones have 112."], "formation_energy_eV": {"reaction": "2 CH4(g) + NH3(g) → CH3NCH* + 3.5 H2(g)", "rev-vdW-DF2": 1.02, "r²SCAN+rVV10": 1.29, "optB88-vdW": 1.0, "RPBE": 2.33, "range": "1.33 eV, 94% of their mean size (0.29 eV without RPBE)", "signs": "agree"}, "in_rev-vdW-DF2": {"bonded": "C to 2 Mo; N to 2 Mo", "bonds_to_the_slab_Å": {"C1–Mo(s)": [2.15, 2.19], "N3–Mo(s)": [2.17, 2.2]}, "own_bonds_Å": {"C1–H2": 1.11, "C1–N3": 1.43, "N3–C4": 1.47, "C4–H5": 1.1, "C4–H6": 1.1, "C4–H7": 1.1}, "bader_charge_e": -0.96, "bader_charges_e": {"C1": -0.21, "H2": 0.02, "N3": -1.12, "C4": 0.32, "H5": 0.02, "H6": 0.01, "H7": 0.01}, "work_function_eV": {"clean": 4.15, "with_it": 3.94}, "d_band_centre_of_the_bonded_atoms_when_clean_eV": -0.3, "largest_move_of_a_slab_atom_Å": 0.14, "wavenumbers_cm-1": "126 178 230 273 284 366 443 470 568 917 1052 1082 1152 1181 1386 1428 1435 2849 2893 2945 3013", "poses_and_their_eV_above_it_on_the_structures_mesh": [["C to 2 Mo; N to 2 Mo", 0.0], ["C to 1 Mo; N to 1 Mo", 0.32], ["C to 2 Mo; N to 2 Mo", 0.54]], "structure_Å": "C1 0.00 0.00 1.16; H2 0.57 -0.10 2.12; N3 -1.42 -0.02 1.29; C4 -1.97 -0.07 2.65; H5 -3.07 -0.09 2.60; H6 -1.65 0.82 3.23; H7 -1.62 -0.97 3.17; Mo(s) 0.83 1.38 -0.27; Mo(s) 0.82 -1.49 -0.23; Mo(s) -2.06 -1.42 -0.29; Mo(s) -2.08 1.39 -0.22"}, "run_times": ["a search for a fragment's poses with the learned potential PET-MAD (115 atoms): 724 s on 16 vCPUs (Intel Xeon).", "relaxations with a learned potential, and not DFT (115 atoms): 23 s on one shared H100.", "rev-vdW-DF2 relaxation of a slab, 5 runs (108 to 115 atoms): 56 to 384 s each on 16 vCPUs (AMD EPYC, Intel Xeon).", "rev-vdW-DF2 single point on a slab, with a search for lower electronic states, 3 runs (108 to 115 atoms): 31 to 1,487 s each on 16 vCPUs (AMD EPYC, Intel Xeon).", "r²SCAN+rVV10 single point on a slab, with a search for lower electronic states, 2 runs (108 to 115 atoms): 227 to 235 s each on 16 vCPUs (AMD EPYC).", "optB88-vdW single point on a slab, with a search for lower electronic states, 2 runs (108 to 115 atoms): 81 to 95 s each on 16 vCPUs (AMD EPYC, Intel Xeon).", "RPBE single point on a slab, with a search for lower electronic states, 2 runs (108 to 115 atoms): 62 to 122 s each on 16 vCPUs (AMD EPYC, Intel Xeon).", "rev-vdW-DF2 force constants of an adsorbate by finite differences in the DFT code, 2 runs (115 atoms): 568 to 595 s each on 16 vCPUs (AMD EPYC)."]}